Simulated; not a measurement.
{"formula": "Y2NiPt3Si4", "space_group": "P-4m2", "property": "vacancy", "of": {"defect": "Y vacancy", "charge": 0}, "method": {"name": "r²SCAN supercell, relaxed in a fixed cell", "program": "dft", "known_error": "In 25 pure metals the vacancy's energy was 0.3 eV from the measured one on average and up to 1.1 eV off; no alloy or metallic compound was checked, and of magnetic compounds only two oxides, whose O vacancies were 0.3 and 0.9 eV too high."}, "notes": ["It is in a supercell of 80 atoms that repeats every 11.6 Å.", "In the compound the chemical potential of Y is at most its element's, and wherever it is lower, the vacancy costs less by as much.", "The values leave out spin–orbit coupling."], "structure": {"cell": {"a": 4.1, "c": 9.906}, "sites": [["Y", "2g", 0, 0.5, 0.2456], ["Ni", "1a", 0, 0, 0], ["Pt", "1b", 0.5, 0.5, 0], ["Pt", "2g", 0, 0.5, 0.6289], ["Si", "1c", 0.5, 0.5, 0.5], ["Si", "1d", 0, 0, 0.5], ["Si", "2g", 0, 0.5, 0.8724]], "relaxed_in": "r²SCAN", "starting_structure": "a calculated one from the Alexandria database"}, "values": {"formation_energy_with_its_atom_put_in_its_element_eV": 4.5, "the_same_with_no_atom_moved_eV": 4.57, "element_as": "hcp Y (space group P6_3/mmc, ferromagnetic in r²SCAN, unlike the real metal; the moments lower that metal by about 40 meV per Y atom)", "change_of_net_moment_muB": 0.0}, "ground_state": {"method": "r²SCAN", "program": "dft", "energy_above_hull_meV_per_atom": 2, "magnetic_order": "none"}, "notes_on_the_results": {"notes": ["Relaxing moves the nearest atoms: 9 Si by 0.01 Å inwards on average; 6 Pt by 0.02 Å inwards; 2 Ni by 0.02 Å outwards.", "A learned potential (PET-OMat) gave DFT its first guess, and found no other low minimum by pushing the atoms around this vacancy."]}, "run_times": {"this_property": ["The learned potential PET-OMat, relaxations of a supercell with a vacancy (79 atoms, 1 defect position): 43 s on 16 vCPUs (AMD EPYC).", "r²SCAN relaxation in a fixed cell, 2 runs (16 k-points, 4 steps): 49 s (80 atoms) and 60 s (79 atoms) on 16 vCPUs (AMD EPYC).", "r²SCAN single point, 4 runs (79 atoms): from 47 s (16 k-points) to 3.1 min (5×5×5 k-mesh) on 16 vCPUs (AMD EPYC), summing to 6.8 min.", "r²SCAN single point, 2 runs (10 atoms): 10 s (128 k-points) and 32 s (1,000 k-points) on 4 vCPUs (AMD EPYC).", "Together these used 2.5 vCPU-hours.", "Its runs, timed or not, include those on the perfect crystal, but not any shared ones behind its element's energy."]}}